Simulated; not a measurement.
{"formula": "VIr3", "space_group": "Pmmn", "property": "orbital make-up of the electronic states", "method": {"name": "r²SCAN, with Löwdin's projections of the states", "program": "our DFT code", "known_error": "In our tests on 61 crystals, our DFT code and VASP agreed within 0.05 eV on a centre and 1 point on a share nine times in ten, but another choice of orbitals often changes a share by 10 to 60% of itself, and typically moves a centre by 0.1 eV, or by 0.3 for an early metal's d and 0.7 for a metal's p."}, "notes": ["Our DFT code projects the states on free atoms' orbitals, made orthogonal by Löwdin's method, and our own script averages over energy, so counts and shares are approximate.", "A shell's centre is the mean energy of the middle 80% of its filled states, over all its element's atoms, and its marks are the means around their 10% and 90% points. Its count includes its share of the bonds, so a formally empty shell has one too.", "Energies are from the Fermi level, and states are counted down to −12 eV, or −17 for V 3d. A shell may have gaps between its marks, so its centre is a mean and needn't be a level. Weight in a distant band can pull a mark far out, and the centre too.", "Densities of states are of both spins, and are converged to about 5%, except beside narrow peaks and in dips. Those at the Fermi level are averaged over about 0.1 eV, so beside a steep edge they take in its tail.", "The rest of the states lies in shells that aren't named, such as most elements' outer s, or in no orbital, as between the atoms. Most metals' empty p shells aren't projected on, so their neighbours' counts and shares take in part of that weight.", "These states are calculated without spin–orbit coupling, which would split Ir 5d."], "caution": "The crystal's structure or ground state is in some doubt; see the notes after the results.", "values": {"filled_shells": {"V 3d": {"electrons_per_atom": 3.9, "centre_eV": -2.4, "lower_mark_eV": -6.0, "upper_mark_eV": -0.6}, "Ir 5d": {"electrons_per_atom": 7.8, "centre_eV": -3.91, "lower_mark_eV": -6.5, "upper_mark_eV": -1.2}}, "states_at_the_fermi_level_per_eV_per_atom": 0.58, "mean_states_per_eV_per_atom_in_ranges_from_the_fermi_level": {"−1.5 to 0 eV": 0.9, "−0.3 to 0 eV": 0.52, "0 to 0.3 eV": 0.58, "0 to 1.5 eV": 0.9}, "shares_at_the_fermi_level_percent": {"Ir 5d": 66, "V 3d": 25, "the rest": 8}, "states_at_the_fermi_level_per_eV_per_atom_of_its_element": {"V 3d": 0.58, "Ir 5d": 0.51}}, "structure": {"origin_choice": 2, "cell": {"a": 4.317, "b": 5.429, "c": 4.712}, "sites": [["V", "2a", 0.25, 0.25, 0.1669], ["Ir", "2b", 0.25, 0.75, 0.1649], ["Ir", "4e", 0.25, 0.001, 0.6714]], "relaxed_in": "r²SCAN", "starting_structure": "a calculated one from the Alexandria database"}, "ground_state": {"method": "r²SCAN", "program": "our DFT code", "energy_above_hull_meV_per_atom": 57, "magnetic_order": "none"}, "notes_on_the_results": {"notes": ["Within 1.5 eV of the Fermi level the density of states, per eV and atom and averaged over about 0.1 eV, is highest (1.50) at the upper end of that range. Within 1.5 eV of the Fermi level it is lowest (0.46) at −0.30 eV.", "The remaining notes are on the crystal's structure and ground state.", "The crystal lies 57 meV per atom above another structure of this formula, one from the Materials Project in space group P6_3/mmc.", "Another structure of this formula, a measured one (COD 1538096) in space group Pm-3m, lies 38 meV per atom below the crystal."]}, "run_times": {"this_property": ["Our DFT code, r²SCAN single point with density of states (8 atoms, 448 k-points, 2,520-point k-mesh for the density of states): 35 s on 16 vCPUs (Intel Xeon)."]}}